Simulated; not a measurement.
{"formula": "C32H22F10N2O6", "space_group": "P-1", "property": "point defect", "of": {"defect": "O vacancy", "site": ["O", "2i", 0.2301, 0.2968, 0.808]}, "method": {"name": "DD-RSH-CAM supercell at one k-point, with the atoms held where r²SCAN+rVV10 left them after a search in PBEsol, and corrected for its size", "program": "VASP 6.6.1, with our DFT code for the band gap and the permittivities, and pydefect 0.10.1 for the correction", "known_error": "Seven anion vacancies' levels were 0.2 eV from measured ones on average."}, "notes": ["The remaining notes are on the crystal's structure and ground state.", "In a crystal of molecules, the gap in r²SCAN+rVV10 was typically 35 to 45% narrower than by G₀W₀ in our tests."], "caution": "Some of these results are doubtful; see the notes after them.", "structure": {"cell": {"a": 6.754, "b": 8.223, "c": 13.273, "alpha": 91.39, "beta": 106.18, "gamma": 90.93}, "sites": [["C", "2i", 0.0173, 0.0225, 0.058], ["C", "2i", 0.1556, 0.247, 0.1858], ["C", "2i", 0.1639, 0.1621, 0.2767], ["C", "2i", 0.2057, 0.4133, 0.1925], ["C", "2i", 0.2201, 0.2439, 0.374], ["C", "2i", 0.2364, 0.1508, 0.4716], ["C", "2i", 0.2378, 0.4296, 0.8673], ["C", "2i", 0.2594, 0.4963, 0.2893], ["C", "2i", 0.2653, 0.4104, 0.3795], ["C", "2i", 0.2574, 0.5908, 0.71], ["C", "2i", 0.2859, 0.5798, 0.8182], ["C", "2i", 0.3129, 0.6747, 0.296], ["C", "2i", 0.2942, 0.7344, 0.6652], ["C", "2i", 0.3547, 0.7216, 0.8796], ["C", "2i", 0.3646, 0.8714, 0.7282], ["C", "2i", 0.3961, 0.8647, 0.8357], ["H", "2i", 0.1226, 0.2407, 0.0254], ["H", "2i", 0.1276, 0.0334, 0.272], ["H", "2i", 0.1474, 0.0365, 0.4544], ["H", "2i", 0.184, 0.2215, 0.5295], ["H", "2i", 0.1988, 0.4778, 0.1215], ["H", "2i", 0.1786, 0.207, 0.8428], ["H", "2i", 0.2481, 0.7323, 0.2212], ["H", "2i", 0.2567, 0.7367, 0.356], ["H", "2i", 0.3041, 0.4747, 0.4552], ["H", "2i", 0.3969, 0.1208, 0.5085], ["H", "2i", 0.48, 0.6947, 0.317], ["O", "2i", 0.0287, 0.0744, 0.8822], ["O", "2i", 0.207, 0.4294, 0.9535], ["O", "2i", 0.2301, 0.2968, 0.808], ["N", "2i", 0.1005, 0.1719, 0.085], ["F", "2i", 0.1888, 0.4654, 0.6436], ["F", "2i", 0.2607, 0.7415, 0.5616], ["F", "2i", 0.3851, 0.7245, 0.9829], ["F", "2i", 0.4016, 0.0092, 0.6864], ["F", "2i", 0.4688, 0.9965, 0.8954]], "relaxed_in": "r²SCAN+rVV10", "starting_structure": "a measured one from the Crystallography Open Database"}, "values": {"stable_charges": null, "transition_levels": null}, "ground_state": {"method": "r²SCAN+rVV10", "program": "our DFT code", "energy_above_hull_meV_per_atom": 299, "magnetic_order": "none"}, "notes_on_the_results": {"notes": ["Charges from +2 to −2 were calculated, in a supercell of 144 atoms whose images lie 10.6 Å apart. There, at one mean-value k-point, away from Γ, VASP relaxed nine defect structures with PBEsol, and then, with r²SCAN+rVV10, the best at each charge that the defect held. A relaxation stops, often at its first step in the second functional, once it is predicted to gain under 4 meV more in the first or 8 meV in the second, and that gain is counted. One that runs out of steps may have up to 50 meV left. The size correction (after Kumagai and Oba) uses a static permittivity of 2.4 to 3.6 by axis. Of two sites it is on the one that is lowest at a charge of 0, by 1.85 eV in PBEsol. Its other charges were started only there, and on another site its levels may differ.", "VASP then ran DD-RSH-CAM on two of the defect's structures and on the perfect cell, with the atoms held. Those are the states that were stable in r²SCAN or might become so, and the hybrid hasn't tested any other charge. The valence-band top is the perfect cell's highest level, moved by r²SCAN's step from its k-point to the true top, and the gap of 5.3 eV is DD-RSH-CAM's by our DFT code. DD-RSH-CAM's share of exact exchange falls from 100% at short range to 37% at long range, which is the inverse of the crystal's electronic permittivity, and is half way between at 0.4 Å.", "Its levels in DD-RSH-CAM aren't settled, since not every run finished soundly.", "Counting from the valence-band top, the study from r²SCAN+rVV10's energies, in HSE06's gap of 3.5 eV, has no level in the gap.", "These further numbers aren't settled. DD-RSH-CAM has only a state at a charge of 0, and so no level.", "The remaining notes are on the crystal's structure and ground state.", "Its volume ends 6% smaller than in the measured structure from which it began. The calculation leaves out thermal and zero-point expansion."]}, "run_times": {"this_property": ["Our DFT code, r²SCAN DFPT permittivity and Born charges with their ground state (72 atoms, 24 k-points, further k-points of its own for the field's response): 79 s on 16 vCPUs (Intel Xeon).", "Our DFT code, RPA@r²SCAN dielectric matrix at one q-point with its ground state (72 atoms, 2 k-points, 2,951 empty bands, 100 eV screening cutoff): 10 min on 16 vCPUs (Intel Xeon).", "Our DFT code, DD-RSH-CAM single point (72 atoms, 12 k-points): 5.0 min on 32 vCPUs (Intel Xeon).", "Our DFT code, DD-RSH-CAM's screened stand-in single point with band energies (72 atoms, 12 k-points, bands at 2 k-points): 2.8 min on 32 vCPUs (AMD EPYC).", "Our DFT code, r²SCAN single point, 2 runs (72 atoms): 9 s (18 k-points) and 39 s (72 k-points) on 16 vCPUs (Intel Xeon).", "Our DFT code, r²SCAN single point with band energies, 4 runs (72 atoms): from 25 s (18 k-points, bands at 45 k-points) to 77 s (18 k-points, bands at 95 k-points) on 16 vCPUs (Intel Xeon), summing to 3.1 min.", "Our DFT code, HSE06 single point with band energies (72 atoms, 12 k-points, bands at 2 k-points): 4.4 min on 32 vCPUs (Intel Xeon).", "Our DFT code, r²SCAN DFPT Γ-point phonons, permittivity and Born charges with their ground state (72 atoms, 24 k-points, further k-points of its own for the field's response): 5.8 min on 16 vCPUs (Intel Xeon).", "pydefect, finite-size charge corrections, 7 runs: 2 to 3 s each on 4 vCPUs (AMD EPYC), summing to 16 s.", "Its runs, timed or not, include those on the perfect crystal, and the semilocal search for the defect's structures."]}}